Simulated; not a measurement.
{"formula": "Fe3Al3Si2", "space_group": "P-1", "property": "Bader charges", "method": {"name": "r²SCAN, with Bader's analysis of the density", "program": "our DFT code", "known_error": "In our tests on over 100 crystals, our DFT code's and VASP's mean charges of an element differed by 0.01 e in the median, and by about 0.3 e at most, in perchlorates, where our DFT code's match a calculation with all the electrons."}, "notes": ["Sites are numbered by element in the order of the structure's list, and are given only where an element's atoms differ by 0.05 e or more.", "A Bader charge is not an oxidation state: in a salt it's usually smaller, and in an alloy it also counts how the atoms share the space.", "Our own script averages the atoms' charges, and gives any maximum of the density on a bond between two like atoms of a non-metal or metalloid to those atoms.", "Electrons between the atoms, as in an electride, count as an atom's unless the density has a maximum there.", "The remaining notes are on the crystal's structure and ground state.", "r²SCAN puts the magnetic metals Cr, Fe and Co too low in energy beside many of their compounds, so one that has been made can seem unstable, most of all where that element is among its competing phases.", "r²SCAN can give a metal moments that are too large, or that the real one lacks, and can choose the wrong order."], "structure": {"cell": {"a": 4.656, "b": 6.196, "c": 7.367, "alpha": 103.99, "beta": 99.92, "gamma": 97.73}, "sites": [["Fe", "2i", 0.0701, 0.3286, 0.4204], ["Fe", "2i", 0.1384, 0.3382, 0.0468], ["Fe", "2i", 0.2745, 0.9917, 0.2325], ["Al", "2i", 0.2183, 0.9564, 0.891], ["Al", "2i", 0.2813, 0.0531, 0.5704], ["Al", "2i", 0.4572, 0.6165, 0.6712], ["Si", "2i", 0.0465, 0.6459, 0.2747], ["Si", "2i", 0.4138, 0.6735, 0.0653]], "relaxed_in": "r²SCAN", "starting_structure": "a calculated one from the Alexandria database"}, "values": {"mean_charges_e": {"Fe": -1.6, "Al": 1.73, "Si": -0.2}, "charges_of_unlike_sites_e": {"Fe1": -1.6, "Fe2": -1.06, "Fe3": -2.14, "Si1": -0.11, "Si2": -0.29}, "mean_basin_volumes_Å3": {"Fe": 17.0, "Al": 6.7, "Si": 14.4}}, "ground_state": {"method": "r²SCAN", "program": "our DFT code", "energy_above_hull_meV_per_atom": 95, "magnetic_order": "antiferromagnetic"}, "run_times": {"this_property": ["Our DFT code, r²SCAN single point with Bader charges (32 atoms, 270 k-points, spin-polarised): 7.7 min on 16 vCPUs (AMD EPYC)."]}}